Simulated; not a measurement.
{"formula": "LiNO3", "space_group": "R-3c", "property": "relaxed structure and ground state", "method": {"name": "vdW-DF2", "program": "VASP 6.6.1", "in_general": "The crystal is relaxed with density functional theory in VASP, a plane-wave PAW code, using vdW-DF2, a nonlocal van der Waals functional, with spin. DFT starts from a learned potential's guess (PET-MAD or PET-OMat) where that lies near the starting structure, and from the starting structure too where the guess goes far. A few collinear magnetic orders are tried wherever a moment survives, and the relaxation keeps the starting symmetry unless such an order lowers it. All this is at 0 K, for perfectly ordered crystals, without zero-point energy, spin–orbit coupling or a Hubbard U. VASP gives the energies, forces and stresses, and our own optimiser moves the atoms and the cell, with the stress corrected for the finite cutoff."}, "values": {"volume_Å3_per_atom": 9.99, "density_g_per_cm3": 2.29, "formation_energy_eV_per_atom": -1.029, "band_gap_eV": 2.94, "least_direct_gap_eV": 3.28, "magnetic_order": "none"}, "structure": {"cell": {"a": 4.753, "c": 15.321}, "sites": [["Li", "6b", 0, 0, 0], ["N", "6a", 0, 0, 0.25], ["O", "18e", 0.2686, 0, 0.25]], "relaxed_in": "vdW-DF2", "starting_structure": "a calculated one from the Materials Project", "before_relaxation": {"space_group": "R-3c", "cell": {"a": 4.655, "c": 14.836}, "sites": [["Li", "6b", 0, 0, 0], ["N", "6a", 0, 0, 0.25], ["O", "18e", 0.2702, 0, 0.25]]}}, "notes_on_the_results": {"notes": ["Relaxed LiNO₃: space group R-3c, 10 atoms in the primitive cell, 9.99 Å³ per atom, 2.29 g/cm³", "Neighbours: Li has 6 O at 2.17 Å [LiO₆ octahedron]. N has 3 O at 1.28 Å. O has 1 N at 1.28 Å and 2 Li at 2.17 Å. The shortest Li–Li distance is 3.75 Å.", "Formation energy: −1.029 eV per atom, from bcc Li (space group Im-3m), N₂ molecules and O₂ molecules.", "Magnetism: no moments survive from a start with parallel spins.", "Band gap (vdW-DF2): 2.94 eV, indirect, from a point near k = (0.24, 0.38, 1) to a point near k = (0, 0, 0.6). The least direct gap is 3.28 eV, at the zone-boundary point k = (0, 0.5, 1). Here k is in the reciprocal axes of the conventional cell."]}, "run_times": {"this_calculation": ["VASP, vdW-DF2 single point, 2 runs (10 atoms): 25 s (200 k-points) and 36 s (4×4×4 k-mesh, spin-polarised, light settings) on 16 vCPUs (AMD EPYC).", "The learned potential PET-OMat, finite-difference Hessian to precondition DFT's relaxation (10 atoms): 11 s on 4 vCPUs (AMD EPYC).", "VASP, vdW-DF2 relaxation (10 atoms, 4×4×4 k-mesh, 3 steps): 41 s on 16 vCPUs (AMD EPYC).", "VASP, vdW-DF2 single point with band energies (10 atoms, 108 k-points, bands at 160 k-points): 67 s on 16 vCPUs (AMD EPYC).", "Together these used 46 vCPU-minutes."]}}